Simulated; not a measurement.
{"formula": "TaFePt2", "space_group": "P4/mmm", "property": "electric field gradients and quadrupole couplings", "method": {"name": "r²SCAN", "program": "dft", "known_error": "These runs use the DFT code's usual PAW data, as the ground state did."}, "notes": ["The gradients are for atoms at rest. Vzz is the tensor's principal value of largest size. A coupling is the size of eQVzz/h, for the isotope's tabulated quadrupole moment Q (Stone, IAEA, INDC(NDS)-0833, 2021).", "Spin–orbit coupling is left out, which can move the gradients at and beside Ta and Pt. In our tests it moved some heavy elements' by next to nothing, and Bi's in Bi₂Se₃ by over half.", "We haven't compared a gradient at Pt with measurement, so the known error doesn't cover it.", "The gradients are those of the magnetic state, whose order, uneven filling of the orbitals or slight distortion can give a site a gradient or an asymmetry that the structure's symmetry forbids. Where it makes a site's atoms differ, the largest is given. An NQR line leaves out the hyperfine field of that order, which would split it.", "The remaining notes are on the crystal's structure and ground state.", "r²SCAN puts the magnetic metals Cr, Fe and Co too low in energy beside many of their compounds, so one that has been made can seem unstable, most of all where that element is among its competing phases.", "r²SCAN can give a metal moments that are too large, or that the real one lacks, and can choose the wrong order."], "caution": "Some of these results are doubtful; see the notes after them.", "structure": {"cell": {"a": 3.871, "c": 3.958}, "sites": [["Ta", "1a", 0, 0, 0], ["Fe", "1c", 0.5, 0.5, 0], ["Pt", "2e", 0, 0.5, 0.5]], "relaxed_in": "r²SCAN", "starting_structure": "a calculated one from the Alexandria database"}, "values": {"sites": {"Ta": {"Vzz_1e21_V_per_m2": 0.63, "asymmetry": 0.0, "isotope": "181Ta", "quadrupole_coupling_size_MHz": 48.4, "highest_NQR_line_MHz": 10.4}, "Fe": {"Vzz_1e21_V_per_m2": 3.75, "asymmetry": 0.0}, "Pt": {"Vzz_1e21_V_per_m2": -3.31, "asymmetry": 0.73, "Vzz_axis": "along c"}}}, "ground_state": {"method": "r²SCAN", "program": "dft", "energy_above_hull_meV_per_atom": 97, "magnetic_order": "antiferromagnetic"}, "notes_on_the_results": {"notes": ["By Löwdin's projections in the DFT code, Pt's d orbitals hold 8.89 electrons, and dxy + dx²−y² − (dxz + dyz)/2 − dz² is −0.01, with z along the axis of Vzz. These counts move charge from anions to cations, so they compare only between sites with like neighbours, and to about 0.03 electron. A positive imbalance makes Vzz more positive, but uneven p orbitals, which aren't counted, often outweigh it.", "The gradient at Pt is what is left of large parts that cancel.", "At Ta and Fe, a coarser mesh of k-points may change the gradient by up to a quarter, or by 0.04 × 10²¹ V/m² where it is small.", "The remaining notes are on the crystal's structure and ground state.", "Another structure of this formula, one from Alexandria in space group I4/mmm, lies 96 meV per atom below the crystal."]}, "run_times": {"this_property": ["r²SCAN single point with electric field gradients (8 atoms, 3,150 k-points, spin-polarised): 80 s on 16 vCPUs (Intel Xeon).", "r²SCAN single point with electric field gradients on a coarser k-mesh as a check (8 atoms, 1,568 k-points, spin-polarised): 2.1 min on 4 vCPUs (Intel Xeon).", "r²SCAN single point (8 atoms, 810 k-points, spin-polarised): 72 s on 4 vCPUs (Intel Xeon).", "Together these used 35 vCPU-minutes."]}}